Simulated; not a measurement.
{"formula": "MoNi2Rh", "space_group": "Pmm2", "property": "relaxed structure and formation energy", "method": {"name": "r²SCAN", "program": "dft", "known_error": "On alloys and other crystals with few anions or none in our tests, it missed measured formation enthalpies by 0.05 eV per atom and volumes by 1.5% on average. Its competing phases and elements may have used any of our builds. Put on one zero, their energies agreed within 0.13 meV per atom in nine of ten, but about one magnetic run in fifty ended in another state."}, "notes": ["A learned potential took the relaxation's first steps, and DFT finished it. No distortion of lower symmetry was looked for, except any that an order of spins or orbitals brings, so the crystal may be unstable against one.", "The hull is built from a list of measured and predicted phases of these elements, in the same method. Most of those were relaxed by a learned potential and then loosely by DFT, which in a few left the potential's cell as it was.", "In our tests the cohesive energies of 22 transition metals missed by 0.4 eV per atom on average, and a compound carries its elements' errors in proportion.", "The states at the Fermi level are averaged over about 0.1 eV.", "A label such as Mo1 counts that element's sites, in the structure's order.", "The formation energy is relative to bcc Mo, ferromagnetic fcc Ni and fcc Rh."], "values": {"formation_energy_eV_per_atom": -0.101, "energy_above_hull_meV_per_atom": 32, "cohesive_energy_eV_per_atom": 5.2, "band_gap_eV": 0.0, "states_at_fermi_level_per_eV_per_atom": 0.69, "unenhanced_sommerfeld_coefficient_mJ_per_K2_per_mol_of_atoms": 1.63, "density_g_per_cm3": 10.5, "volume_Å3_per_atom": 12.5, "magnetic_order": "none", "dimensions_of_bonding": 3, "is_polar": true, "nearest_neighbours_Å": {"Mo–Ni": 2.54, "Ni–Rh": 2.59}, "neighbours": {"Mo1": "8 Ni at 2.54 to 2.69 Å and 4 Rh at 2.61 Å [anticuboctahedron]", "Mo2": "8 Ni (2 at 2.54, 4 at 2.60 and 2 at 2.62 Å) and 4 Rh (2 at 2.60 and 2 at 2.64 Å) [anticuboctahedron]", "Ni1": "4 Mo (2 at 2.54 and 2 at 2.62 Å), 4 Ni (2 at 2.57 and 2 at 2.70 Å) and 4 Rh at 2.60 Å [anticuboctahedron]", "Ni2": "4 Mo (2 at 2.56 and 2 at 2.62 Å), 4 Ni at 2.57 Å and 4 Rh (2 at 2.60 and 2 at 2.65 Å) [anticuboctahedron]", "Ni3": "4 Mo (1 at 2.54, 2 at 2.60 and 1 at 2.69 Å), 6 Ni at 2.57 to 2.70 Å and 2 Rh at 2.59 Å [anticuboctahedron]", "Rh": "6 Ni (2 at 2.59, 3 at 2.60 and 1 at 2.65 Å), 4 Mo (1 at 2.60, 2 at 2.61 and 1 at 2.64 Å) and 2 Rh at 2.61 and 2.64 Å [anticuboctahedron]"}, "shortest_distances_of_other_pairs_Å": {"Mo–Mo": 3.65}, "lowest_mixture_of_other_formulas": [{"formula": "MoNi3", "space_group": "Pmmn", "share_of_atoms": 0.5, "formation_energy_eV_per_atom": -0.054, "structure_is_from": "the Materials Project"}, {"formula": "MoNiRh2", "space_group": "Pmmn", "share_of_atoms": 0.5, "formation_energy_eV_per_atom": -0.209, "structure_is_from": "Alexandria"}], "energy_above_that_mixture_meV_per_atom": 30}, "structure": {"cell": {"a": 4.197, "b": 5.249, "c": 4.542}, "sites": [["Mo", "1a", 0, 0, 0], ["Mo", "1d", 0.5, 0.5, 0.3117], ["Ni", "1b", 0, 0.5, 0.9973], ["Ni", "1c", 0.5, 0, 0.3227], ["Ni", "2g", 0, 0.2472, 0.4806], ["Rh", "2h", 0.5, 0.2511, 0.8162]], "relaxed_in": "r²SCAN", "before_relaxation": {"source": "a calculated one, made by putting other elements into a structure from the Materials Project or the Crystallography Open Database and relaxing it with the learned potential PET-OMat", "space_group": "Pmm2", "cell": {"a": 4.232, "b": 5.284, "c": 4.569}, "sites": [["Mo", "1a", 0, 0, 0], ["Mo", "1d", 0.5, 0.5, 0.3153], ["Ni", "1b", 0, 0.5, 0.9994], ["Ni", "1c", 0.5, 0, 0.3256], ["Ni", "2g", 0, 0.2487, 0.482], ["Rh", "2h", 0.5, 0.251, 0.8201]]}}, "notes_on_the_results": {"notes": ["The crystal lies 32 meV per atom above another structure of this formula, one built by analogy with a form of MoNi₂Ir, in space group Pnma. That structure has a formation energy of −0.133 eV per atom and 12.4 Å³ per atom, and is listed with 16 atoms in its primitive cell. On its own mesh of k-points, that structure's gap is zero in r²SCAN.", "No lower state came from starting with parallel or opposed spins."]}, "run_times": {"relaxation_and_ground_state": ["The learned potential PET-OMat, first guess at the structure, which DFT may not use (8 atoms): 8 s on 4 vCPUs (AMD EPYC).", "r²SCAN single point, 13 runs: from 7 s (8 atoms, 336 k-points, light settings) to 98 s (16 atoms, 192 k-points, spin-polarised, light settings) on 4 vCPUs, summing to 8.6 min.", "r²SCAN relaxation (8 atoms, 360 k-points, 5 steps): 11 s on 16 vCPUs (AMD EPYC).", "r²SCAN single point with band energies (8 atoms, 448 k-points, bands at 360 k-points): 52 s on 4 vCPUs (Intel Xeon 6975P-C).", "Together these used 41 vCPU-minutes."]}}